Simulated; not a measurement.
{"formula": "ZnAlMoO4", "space_group": "Cmcm", "property": "altermagnetism and spin splitting", "method": {"name": "r²SCAN+U (U = 2.7 eV on Mo)", "program": "dft", "known_error": "Its classing of a given order agreed with a second analysis for all 137 antiferromagnets in our tests, so it is as sure as the calculated order and structure."}, "notes": ["These values belong to the calculated collinear order, which may well not be the real one, and another order would have others.", "The remaining notes are on the crystal's structure and ground state.", "The gap in r²SCAN+U may be too narrow, but a U on Mo or W can also open a gap in a crystal that is really a metal.", "r²SCAN+U can choose the wrong magnetic order, or give one to a crystal that really has none."], "caution": "Some of these results are doubtful; see the notes after them.", "values": {"is_altermagnet": false, "largest_spin_moment_within_a_sphere_μB": 1.75, "best_other_order_less_best_altermagnet_meV_per_magnetic_atom": -0.5}, "structure": {"cell": {"a": 5.748, "b": 8.866, "c": 6.188}, "sites": [["Zn", "4c", 0, 0.3367, 0.25], ["Al", "4c", 0, 0.6504, 0.25], ["Mo", "4a", 0, 0, 0], ["O", "8f", 0, 0.2375, 0.5207], ["O", "8g", 0.235, 0.5151, 0.25]], "relaxed_in": "r²SCAN+U (U = 2.7 eV on Mo)", "starting_structure": "a calculated one from the Alexandria database"}, "ground_state": {"method": "r²SCAN+U", "program": "dft", "energy_above_hull_meV_per_atom": 88, "magnetic_order": "antiferromagnetic"}, "notes_on_the_results": {"notes": ["In the calculated order, spins are opposed in all of the Mo–Mo pairs at 3.09 Å. The real crystal's pattern can be another.", "It isn't an altermagnet, since a translation takes one spin's atoms to the other's, which makes the two spins' bands the same at every k-point. Of the orders that were searched, the best altermagnet lies within 0.5 meV per Mo of it, which is too close to rank. That compares the best order of each sort on the structure and k-points of the search's rougher runs, and so leaves out what each gains by relaxing.", "The remaining notes are on the crystal's structure and ground state.", "A U works against bonds between atoms of Mo or W, and favours moments in their place. In this crystal, atoms of Mo or W have moments, and their polyhedra share edges or faces. Not all such neighbours really bond. But if these do, their moments, their couplings and the gap may be false, and a form with shorter bonds may be more stable. An oxide may also seem much more stable than it is: of 36 with such moments, the U lowered the energy above the hull in 28, and by over 100 meV per atom in 11."]}}